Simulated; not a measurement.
{"formula": "K2InPuCl6", "space_group": "P2_1/c", "property": "Bader charges", "method": {"name": "r²SCAN+U (U = 1 eV on Pu), with Bader's analysis of the density", "program": "our DFT code", "known_error": "In our tests on over 100 crystals, our DFT code's and VASP's mean charges of an element differed by 0.01 e in the median, and by about 0.3 e at most, in perchlorates, where our DFT code's match a calculation with all the electrons."}, "notes": ["A Bader charge is not an oxidation state: in a salt it's usually smaller, and in an alloy it also counts how the atoms share the space.", "Our own script averages the atoms' charges, and gives any maximum of the density on a bond between two like atoms of a non-metal or metalloid to those atoms.", "The values leave out spin–orbit coupling.", "The remaining notes are on the crystal's structure and ground state.", "With spin–orbit coupling a gap in r²SCAN+U is usually too narrow, so it needn't be nearer the real one than the gap without.", "r²SCAN+U can choose the wrong magnetic order, or give one to a crystal that really has none."], "caution": "The crystal's structure or ground state is in some doubt; see the notes after the results.", "values": {"mean_charges_e": {"K": 0.88, "In": 0.81, "Pu": 2.05, "Cl": -0.77}, "mean_basin_volumes_Å3": {"K": 22.4, "In": 31.6, "Pu": 20.5, "Cl": 36.7}}, "structure": {"cell": {"a": 7.485, "b": 8.111, "c": 12.585, "beta": 122.27}, "sites": [["K", "4e", 0.2036, 0.0801, 0.7369], ["In", "2a", 0, 0, 0], ["Pu", "2d", 0.5, 0, 0.5], ["Cl", "4e", 0.1496, 0.1721, 0.4469], ["Cl", "4e", 0.2491, 0.7215, 0.4134], ["Cl", "4e", 0.4129, 0.0727, 0.2656]], "relaxed_in": "r²SCAN+U (U = 1 eV on Pu)", "starting_structure": "a calculated one from the Alexandria database"}, "ground_state": {"method": "r²SCAN+U", "program": "our DFT code", "energy_above_hull_meV_per_atom": 44, "magnetic_order": "ferromagnetic", "kind_of_order_is_decided_in_this_method": false}, "notes_on_the_results": {"notes": ["The remaining notes are on the crystal's structure and ground state.", "The ground state's moments on plutonium are the spins alone, without the orbital moments that spin–orbit coupling brings. The real moments on plutonium, and their order, may be quite different, or they may vanish.", "The magnetic order is undecided, since the lowest states are too close to rank with confidence. The spins lie 7.5 Å or more apart and hardly couple, so they would be paramagnetic at all but the lowest temperatures.", "The gap depends on the order: in r²SCAN+U and on the same k-points, another state, with opposed spins and no net moment, has a gap that is 0.06 eV wider."]}, "run_times": {"this_property": ["Our DFT code, r²SCAN+U single point with Bader charges (20 atoms, 72 k-points, spin-polarised): 85 s on 16 vCPUs (Intel Xeon)."]}}